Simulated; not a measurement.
{"formula": "MnFeRh4Al2", "space_group": "P4/mmm", "property": "magnetic moments under pressure", "method": {"name": "r²SCAN, from cells of slightly less and more volume with the shape and atoms relaxed, at 0 K", "program": "dft", "known_error": "In our tests of r²SCAN on three strongly magnetic metals, the net moment's fall with pressure was within 12% of the measured one in two of them, but three times too small in YFe₂, and in 29 crystals whose d ln m/d ln V was 1 or more, another meta-GGA found no magnetic order in half, and typically differed by a factor of two in the rest."}, "notes": ["The remaining notes are on the crystal's structure and ground state.", "r²SCAN can give a metal moments that are too large, or that the real one lacks, and can choose the wrong order."], "structure": {"cell": {"a": 4.234, "c": 5.992}, "sites": [["Mn", "1a", 0, 0, 0], ["Fe", "1d", 0.5, 0.5, 0.5], ["Rh", "4i", 0, 0.5, 0.2544], ["Al", "1b", 0, 0, 0.5], ["Al", "1c", 0.5, 0.5, 0]], "relaxed_in": "r²SCAN", "starting_structure": "a calculated one from the Open Quantum Materials Database"}, "values": {"log_moment_slope_with_log_volume": 0.24, "hydrostatic_bulk_modulus_GPa": 210}, "ground_state": {"method": "r²SCAN", "program": "dft", "energy_above_hull_meV_per_atom": 0, "magnetic_order": "ferromagnetic"}, "notes_on_the_results": {"notes": ["With 2% less and more volume (steps of 0.02 in ln V), and the shape and atoms relaxed, in the same magnetic order, the pressure changes by +4.39 and −3.99 GPa, which is a bulk modulus of 210 GPa. Each 1% of volume changes a by 0.33% and c by 0.34%.", "The integral of the spin density's size, which is 1.25 μB per atom, changes by −0.49% when squeezed and by +0.48% when stretched, so d ln m/d ln V is 0.24. The net moment changes by −0.011 and +0.012 μB per formula unit."]}, "run_times": {"this_property": ["r²SCAN relaxation in a fixed cell, 5 runs (8 atoms, 810 k-points, spin-polarised): from 9 s (2 steps) to 14 s (3 steps) on 16 vCPUs (AMD EPYC), summing to 58 s."]}}